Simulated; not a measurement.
{"formula": "TiNbTe4", "space_group": "P2/m", "property": "electric field gradients and quadrupole couplings", "method": {"name": "r²SCAN+rVV10", "program": "dft", "known_error": "In our tests on 74 crystals, 83 quadrupole couplings of various elements lay typically 10% from the measured ones, and within 25% four times in five, though small ones can be far off."}, "notes": ["The gradients are for atoms at rest. Vzz is the tensor's principal value of largest size. A coupling is the size of eQVzz/h, for the isotope's tabulated quadrupole moment Q (Stone, IAEA, INDC(NDS)-0833, 2021). A site's number counts its element's sites in the structure's order.", "Spin–orbit coupling is left out, which can move the gradients at and beside Te. In our tests it moved some heavy elements' by next to nothing, and Bi's in Bi₂Se₃ by over half."], "caution": "Some of these results are doubtful; see the notes after them.", "values": {"sites": {"Ti": {"Vzz_1e21_V_per_m2": -3.47, "asymmetry": 0.2, "isotope": "49Ti", "quadrupole_coupling_size_MHz": 20.7, "highest_NQR_line_MHz": 4.42}, "Nb": {"Vzz_1e21_V_per_m2": -7.19, "asymmetry": 0.18, "Vzz_axis": "along c", "isotope": "93Nb", "quadrupole_coupling_size_MHz": 55.7, "highest_NQR_line_MHz": 9.25}, "Te1": {"Vzz_1e21_V_per_m2": -11.6, "asymmetry": 0.12}, "Te2": {"Vzz_1e21_V_per_m2": -9.94, "asymmetry": 0.01}}}, "structure": {"cell": {"a": 6.474, "b": 3.734, "c": 6.759, "beta": 89.93}, "sites": [["Ti", "1a", 0, 0, 0], ["Nb", "1e", 0.5, 0.5, 0], ["Te", "2m", 0.3297, 0, 0.7376], ["Te", "2n", 0.1627, 0.5, 0.2579]], "relaxed_in": "r²SCAN+rVV10", "starting_structure": "a calculated one from the Alexandria database"}, "ground_state": {"method": "r²SCAN+rVV10", "program": "dft", "energy_above_hull_meV_per_atom": 26, "magnetic_order": "none"}, "notes_on_the_results": {"notes": ["By Löwdin's projections, Nb's d orbitals hold 4.28 electrons, and dxy + dx²−y² − (dxz + dyz)/2 − dz² is −0.14, with z along the axis of Vzz. These counts move charge from anions to cations, so they compare only between sites with like neighbours, and to about 0.03 electron. A positive imbalance makes Vzz more positive, but uneven p orbitals, which aren't counted, often outweigh it.", "At Ti, Te1 and Te2, a coarser mesh of k-points may change the gradient by up to a quarter, or by 0.04 × 10²¹ V/m² where it is small."]}, "run_times": {"this_property": ["r²SCAN+rVV10 single point with electric field gradients, 2 runs (6 atoms): 18 s (1,100 k-points) and 30 s (2,352 k-points) on 16 vCPUs (AMD EPYC).", "r²SCAN+rVV10 single point (6 atoms, 528 k-points): 11 s on 16 vCPUs (AMD EPYC).", "Together these used 16 vCPU-minutes."]}}